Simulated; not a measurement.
{"formula": "Ag2MgTiSe4", "space_group": "I-4", "property": "Seebeck coefficient against doping and temperature", "of": {"carriers": "electrons"}, "method": {"name": "Boltzmann equation at a constant relaxation time, on HSE06's bands with spin–orbit coupling, as our own script fitted them to its levels and r²SCAN's", "program": "The DFT code and BoltzTraP2 26.3.1", "known_error": "In our only tests with gaps over 1 eV in r²SCAN, on three oxides and TiCoSb, whose gaps reach 2.2 eV, it fell short of all 14 measured coefficients, typically by a third."}, "notes": ["BoltzTraP2 interpolated the bands from 210 k-points that symmetry leaves distinct, and misses further points near the edges by about 1 meV.", "Each mass is that of one parabolic band with as many electrons and the same conductivity or Seebeck coefficient.", "The values without an axis are for grains of all orientations side by side.", "While one sign of carrier conducts, the coefficient depends on how the relaxation time changes with energy, and not on its length. The second set of values has scattering in proportion to the density of states, which in doped crystals missed measurements by more, nearly always falling short, and sometimes had the wrong sign.", "The highest power factor is sought among the dopings of 10¹⁷ to 10²¹ per cm³ that give the coefficient the carriers' own sign, and leave the Fermi level within 0.5 eV of the gap.", "Doping only moves the Fermi level in the static crystal's bands, which is crude at 10²¹ per cm³. Phonon drag and polarons are left out, and whether the crystal can be so doped or so heated isn't calculated.", "The remaining notes are on the crystal's structure and ground state.", "r²SCAN+rVV10 puts Cu's and Ag's filled d levels too high, so such a compound's gap is typically 0.6 to 1.1 eV too narrow, and can close."], "structure": {"cell": {"a": 5.984, "c": 11.459}, "sites": [["Ag", "2a", 0, 0, 0], ["Ag", "2c", 0, 0.5, 0.25], ["Mg", "2b", 0, 0, 0.5], ["Ti", "2d", 0, 0.5, 0.75], ["Se", "8g", 0.2267, 0.2622, 0.6303]], "relaxed_in": "r²SCAN+rVV10", "starting_structure": "a calculated one from the Alexandria database"}, "values": {"net_doping_per_cm3": [1e+18, 1e+19, 1e+20, 1e+21], "seebeck_coefficient_microvolt_per_K": {"300 K": [-616, -419, -228, -68], "600 K": [-699, -500, -304, -121], "900 K": [-744, -546, -348, -158]}, "seebeck_coefficient_with_scattering_by_density_of_states_microvolt_per_K": {"300 K": [-531, -337, -170, -43], "600 K": [-644, -446, -253, -76], "900 K": [-692, -494, -297, -107]}, "seebeck_coefficient_by_axis_microvolt_per_K": {"a": {"300 K": [-625, -427, -233, -66], "600 K": [-699, -500, -303, -117], "900 K": [-741, -543, -345, -154]}, "c": {"300 K": [-575, -379, -203, -79], "600 K": [-699, -501, -308, -139], "900 K": [-758, -560, -364, -179]}}, "conductivity_over_relaxation_time_1e18_per_ohm_m_s": {"300 K": [0.021, 0.21, 2.0, 18], "600 K": [0.018, 0.18, 1.8, 16], "900 K": [0.016, 0.16, 1.6, 14]}, "conductivity_over_relaxation_time_by_axis_1e18_per_ohm_m_s": {"a": {"300 K": [0.026, 0.26, 2.6, 23], "600 K": [0.023, 0.23, 2.3, 20], "900 K": [0.02, 0.2, 2.0, 17]}, "c": {"300 K": [0.011, 0.11, 0.96, 8.0], "600 K": [0.0085, 0.085, 0.83, 7.6], "900 K": [0.0076, 0.075, 0.75, 7.0]}}, "fermi_level_above_the_conduction_band_bottom_eV": {"300 K": [-0.11, -0.05, 0.02, 0.14], "600 K": [-0.29, -0.17, -0.04, 0.12], "900 K": [-0.49, -0.31, -0.13, 0.08]}, "conductivity_mass_in_electron_masses": {"300 K": [1.4, 1.4, 1.4, 1.6], "600 K": [1.5, 1.5, 1.5, 1.7], "900 K": [1.8, 1.8, 1.8, 2.0]}, "seebeck_mass_in_electron_masses": {"300 K": [2.6, 2.6, 2.6, 2.3], "600 K": [2.5, 2.5, 2.4, 2.3], "900 K": [2.3, 2.3, 2.3, 2.2]}, "highest_power_factor_over_relaxation_time_1e10_W_per_m_K2_s": {"300 K": 12, "600 K": 26, "900 K": 35}, "doping_at_that_power_factor_per_cm3": {"300 K": 3e+20, "600 K": 5e+20, "900 K": 8e+20}, "seebeck_coefficient_at_that_power_factor_microvolt_per_K": {"300 K": -152, "600 K": -166, "900 K": -176}, "gap_of_these_bands_eV": 2.02}, "ground_state": {"method": "r²SCAN+rVV10", "program": "dft", "energy_above_hull_meV_per_atom": 90, "magnetic_order": "none"}, "notes_on_the_results": {"notes": ["The bands are r²SCAN's, corrected by a fit to HSE06's own levels at 36 k-points. Near the edges the fit misses a point that is left out of it by about 5 meV, on average.", "The bands have a gap of 2.02 eV, against a gap of 1.33 eV in r²SCAN with spin–orbit coupling.", "Within 0.3 eV of their bottom, the conduction bands have minima at the zone-boundary point k = (0, 0, 1) (one valley), at Γ (one valley, 0.02 eV higher) and at the zone-boundary point k = (0, 0, 1) (one valley, 0.05 eV higher). Here k is in the reciprocal axes of the conventional cell. Valleys with a barrier of under 15 meV between them count as one."]}, "run_times": {"this_property": ["r²SCAN single point, 2 runs (8 atoms): 6 s (4×4×4 k-mesh) and 16 s (200 k-points) on 4 vCPUs (AMD EPYC).", "r²SCAN single point with band energies, 3 runs (8 atoms, 4×4×4 k-mesh): from 8 s (bands at 42 k-points) to 14 s (bands at 30 k-points) on 4 vCPUs (AMD EPYC), summing to 34 s.", "r²SCAN+SOC single point with band energies, 5 runs (8 atoms, 4×4×4 k-mesh): from 9 s (bands at 29 k-points) to 53 s (bands at 89 k-points) on 16 vCPUs, summing to 2.8 min.", "r²SCAN+SOC single point with band energies (8 atoms, 4×4×4 k-mesh, bands at 5 k-points): 29 s on 4 vCPUs (Intel Xeon).", "Gaussian-process model of a hybrid's correction to the bands, 3 runs: 2 to 3 s each on 4 vCPUs (Intel Xeon), summing to 7 s.", "HSE06+SOC single point with band energies, 2 runs (8 atoms, 16 k-points, light settings): 2.7 min (bands at 13 k-points) and 3.0 min (bands at 18 k-points) on 16 vCPUs (Intel Xeon).", "BoltzTraP2, band interpolation and Boltzmann transport (8 atoms, 18 bands, 210 irreducible k-points): 7 s on 4 vCPUs (Intel Xeon).", "BoltzTraP2, band interpolation and search for valleys (8 atoms, 18 bands, 210 irreducible k-points): 3 s on 4 vCPUs (Intel Xeon).", "Together these used 2.4 vCPU-hours."]}}